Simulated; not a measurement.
{"formula": "K3EuSb2O6", "space_group": "P-3m1", "property": "band gap", "method": {"name": "HSE06, without phonons or spin–orbit coupling", "program": "dft", "known_error": "We have no test on trivalent europium, whose empty 4f level may set the gap, and in our tests on three chalcogenides of divalent europium, whose gaps start from 4f levels, HSE06 was 1 to 1.5 eV narrower than the measured gap."}, "notes": ["The least direct gap is taken within one spin.", "Spin–orbit coupling, which is left out, splits a partly filled f shell, and may change this gap markedly.", "The remaining notes are on the crystal's structure and ground state.", "r²SCAN puts Eu's filled 4f levels too high, which narrows the gap of a compound of divalent Eu or closes it, and its volume can be 5% too small. It also binds trivalent Eu too weakly, by about 0.6 eV for each Eu atom beyond its usual error, in our test against measurement.", "r²SCAN can choose the wrong magnetic order, or give one to a crystal that really has none."], "caution": "The crystal's structure or ground state is in some doubt; see the notes after the results.", "values": {"band_gap_eV": 2.72, "gap_type": "between opposite spins", "valence_top_at": "Γ", "conduction_bottom_at": "H", "least_direct_gap_eV": 3.01, "least_direct_gap_at": "Γ", "band_gap_with_spin_orbit_eV": null}, "structure": {"cell": {"a": 6.125, "c": 7.106}, "sites": [["K", "1a", 0, 0, 0], ["K", "2d", "1/3", "2/3", 0.3566], ["Eu", "1b", 0, 0, 0.5], ["Sb", "2d", "1/3", "2/3", 0.8267], ["O", "6i", 0.1745, 0.8255, 0.694]], "relaxed_in": "r²SCAN", "starting_structure": "a guess, made by putting other elements into another crystal's structure, and relaxing or resizing it with learned potentials"}, "ground_state": {"method": "r²SCAN", "program": "dft", "energy_above_hull_meV_per_atom": 0, "band_gap_eV": 0.58, "band_gap_with_spin_orbit_eV": 0.55, "magnetic_order": "ferromagnetic", "kind_of_order_is_decided_in_this_method": false}, "notes_on_the_results": {"notes": ["The valence top is in the minority spin, and the conduction bottom in the other.", "HSE06 with spin–orbit coupling isn't set up here for magnets. The change that the coupling makes in r²SCAN would leave a gap of 2.68 eV, but what it does to this partly filled shell there needn't hold in HSE06.", "The remaining notes are on the crystal's structure and ground state.", "Its Eu has a moment of about 6 μB, which marks it as trivalent, or nearly so. The real trivalent ion has no moment in its ground state, since its orbital moment, which is left out here, cancels its spin. r²SCAN also puts its one empty majority-spin 4f level at or just above the Fermi level, which closes any real gap or makes it far too narrow.", "The magnetic order is undecided, since the lowest states are too close to rank with confidence.", "The gap depends on the order: in r²SCAN and on the same k-points, another state, with opposed spins and no net moment, has a gap that is 0.07 eV wider."]}, "run_times": {"this_property": ["HSE06 single point with band energies (12 atoms, 36 k-points, bands at 3 k-points, spin-polarised): 56 s on 16 vCPUs (Intel Xeon)."]}}